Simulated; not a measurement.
{"material": "In(101) on TiO₂(101) (anatase structure)", "family": "metal films on oxides and halides", "design": {"metal": "In(101)", "substrate": "anatase(101)"}, "interface": "In(101) on TiO₂(101) (anatase structure)", "metal_structure": "body-centred tetragonal", "model": "A clean film on a clean face, at 0 K. It is strained to a common cell with at least six of its atoms to a layer, and never to a smaller one or a multiple of that, even where the two lattices match, so it usually meets the face at many different sites. The work of adhesion is the work to part them, or twice the metal's surface energy if that is less. The contact angle follows from it by the Young–Dupré equation.", "method": "r²SCAN+rVV10 with PAW at 450 eV, in the DFT code. The learned potential PET-MAD searched for the face's reconstruction and the film's placing, and DFT relaxed the lowest that it found, with the ceramic's lower half held and the film's outer layers rigid. There is no dipole correction. Each material's crystal and surface energy, and an insulator's band edges, were calculated once beforehand, and aren't among this design's timed runs.", "check_against_measurements": {"summary": "The work of adhesion was compared with published wetting, mostly read at second hand (Harding 1970, Ogino 1973, Li 1992, Gladkikh 2015, and others). Nearly all is of liquid drops, whose works were divided by 0.78, the median ratio of the liquids' measured tensions to the calculated surface energies. On 46 pairs, changes were 0.73 J/m² off, against 0.84 for predicting none, but changes of substrate alone were no better than predicting none, and Fe, Co and Ni on silica came out about 1 J/m² too low. So the least change is supported only for a change of metal. A single contact angle, fitted to all pairs, does better, at 0.60. Pairs that reacted in the laboratory were left out, though some are allowed here, such as Ti on MgO. The angle was not scored, and the height and the barrier are unchecked. Three pairs that were found later, on Y₂O₃ and BaTiO₃, were missed by 0.4 to 0.6 J/m², and leave those figures nearly as they are. Only 16 of the listed crystals were compared, so the rest are unchecked, as are films of Sb, Bi and compounds.", "properties": {"work of adhesion": {"bar": "missed, with an error in a change of 0.73 J/m² where at most 0.45 was allowed, and 73% of signs right where 80% were needed", "least_change_taken_as_resolved": "0.8 J/m²"}}, "failed": {"a work of adhesion's change between two substrates": "an error in a change of 0.68 J/m², against a bar of 0.45 and 0.60 for predicting no change"}}, "warnings": ["A barrier below about 1 eV may be no barrier at all, since r²SCAN's Fermi level stops near its own conduction edge, which lies up to 0.8 eV below HSE06's.", "There is no Hubbard U, and no spin unless the metal is a magnet, so electrons that pass to the oxide's cations are poorly described."], "caution": "Some of these results are doubtful; see the notes after them.", "work_of_adhesion_J_per_m2": 0.55, "work_to_part_J_per_m2": 0.55, "work_to_part_before_sides_relax_J_per_m2": 0.87, "work_to_part_by_PET_MAD_J_per_m2": 0.32, "given_back_as_sides_relax_J_per_m2": {"film": 0.14, "ceramic": 0.18}, "contact_angle_degrees": 87, "metal_surface_energy_J_per_m2": 0.52, "ceramic_surface_energy_mean_of_both_faces_J_per_m2": 0.91, "first_layer_above_highest_ceramic_atom_angstrom": 2.49, "first_layer_to_nearest_ceramic_atom": {"In–O": {"least_angstrom": 2.24, "mean_angstrom": 3.0, "film_atoms": 8, "film_atoms_near_the_least": 4, "near_means_within_angstrom": 0.35}, "In–Ti": {"least_angstrom": 3.53, "mean_angstrom": 3.75, "film_atoms": 8, "film_atoms_near_the_least": 7, "near_means_within_angstrom": 0.35}}, "in_the_top_angstrom_of_a_cell_of_the_bare_face": "2 O and 1 Ti", "area_angstrom2": 77.4, "film_principal_strains": [0.0584, -0.0378], "angle_as_laid_between_film_shortest_in_plane_bond_and_face_shortest_repeat_degrees": 36.5, "k_mesh": [5, 2, 1], "electron_barrier_with_HSE06_edges_eV": 0.11, "ceramic_HSE06_gap_on_its_mesh_eV": 3.67, "barrier_range_over_the_middle_atoms_eV": 0.27, "barrier_definition": "The bulk's HSE06 conduction edge, lined up on the electrostatic potential at the slab's middle atoms, less the slab's r²SCAN+rVV10 Fermi level. The range is the span of those atoms' line-ups. That span is between single sites of a thin, relaxed slab, and isn't the mean's error. In 173 test designs the innermost atoms alone moved the mean by at most about 0.25 eV.", "bulk_HSE06_and_r2SCAN_edges_seconds_on_16_CPUs": 140, "structure_relaxed_by_PET_MAD": {"cell_angstrom": [[-4.156, 3.543, 0.0], [-9.377, -10.629, 0.0], [0.0, 0.0, 31.208]], "elements": ["O", "O", "O", "O", "Ti", "Ti", "Ti", "Ti", "O", "O", "O", "O", "O", "O", "O", "O", "Ti", "Ti", "Ti", "Ti", "O", "O", "O", "O", "O", "O", "O", "O", "Ti", "Ti", "Ti", "Ti", "O", "O", "O", "O", "O", "O", "O", "O", "Ti", "Ti", "Ti", "Ti", "O", "O", "O", "O", "O", "O", "O", "O", "Ti", "Ti", "Ti", "Ti", "O", "O", "O", "O", "O", "O", "O", "O", "Ti", "Ti", "Ti", "Ti", "O", "O", "O", "O", "In", "In", "In", "In", "In", "In", "In", "In", "In", "In", "In", "In", "In", "In", "In", "In", "In", "In", "In", "In", "In", "In", "In", "In", "In", "In", "In", "In", "In", "In", "In", "In"], "positions_angstrom": [[-8.068, -5.076, 5.5], [-6.762, -1.533, 5.5], [-9.373, -8.618, 5.5], [-5.457, 2.01, 5.5], [-9.578, -4.518, 6.312], [-4.117, -4.518, 6.312], [-10.883, -8.061, 6.312], [-2.812, -0.976, 6.312], [-10.72, -6.11, 6.119], [-9.415, -2.567, 6.119], [-2.648, 0.976, 6.119], [-3.954, -2.567, 6.119], [-7.262, -7.383, 6.902], [-5.957, -3.84, 6.902], [-12.723, -7.383, 6.902], [-4.652, -0.298, 6.902], [-8.262, -9.027, 6.95], [-6.956, -5.484, 6.95], [-4.346, 1.602, 6.95], [-5.651, -1.941, 6.95], [-8.734, -4.829, 7.853], [-7.429, -1.286, 7.853], [-10.04, -8.372, 7.853], [-1.968, -1.286, 7.853], [-12.087, -5.606, 8.957], [-6.627, -5.606, 8.957], [-4.016, 1.48, 8.957], [-5.321, -2.063, 8.957], [-8.311, -4.986, 9.723], [-7.006, -1.443, 9.723], [-9.616, -8.528, 9.723], [-1.545, -1.443, 9.723], [-9.312, -6.629, 9.87], [-8.007, -3.086, 9.87], [-1.241, 0.457, 9.87], [-6.702, 0.457, 9.87], [-10.06, -4.341, 10.418], [-4.602, -4.339, 10.416], [-11.366, -7.884, 10.416], [-3.296, -0.797, 10.417], [-11.09, -5.972, 10.476], [-5.629, -5.972, 10.476], [-3.017, 1.112, 10.472], [-4.326, -2.43, 10.478], [-8.586, -8.908, 11.358], [-7.279, -5.368, 11.362], [-4.671, 1.725, 11.358], [-5.977, -1.825, 11.36], [-10.638, -6.142, 12.441], [-9.325, -2.594, 12.437], [-2.572, 0.943, 12.437], [-3.869, -2.595, 12.443], [-8.25, -9.035, 13.301], [-6.935, -5.501, 13.304], [-4.344, 1.598, 13.295], [-5.636, -1.95, 13.305], [-7.927, -7.139, 13.401], [-6.605, -3.604, 13.402], [-13.394, -7.133, 13.401], [-5.314, -0.049, 13.398], [-8.623, -4.868, 14.157], [-7.322, -1.326, 14.16], [-9.944, -8.408, 14.16], [-1.869, -1.319, 14.161], [-9.754, -6.461, 13.944], [-8.436, -2.926, 13.932], [-1.689, 0.626, 13.934], [-2.988, -2.922, 13.945], [-11.292, -5.895, 14.834], [-5.814, -5.928, 14.839], [-3.22, 1.216, 14.832], [-4.523, -2.353, 14.84], [-21.074, -16.547, 17.079], [-19.525, -13.319, 17.091], [-18.294, -9.472, 17.111], [-15.031, -7.289, 17.962], [-22.447, -13.956, 17.672], [-20.956, -10.741, 17.774], [-19.629, -6.824, 17.72], [-26.211, -15.894, 17.0], [-21.461, -14.069, 20.451], [-19.168, -11.413, 20.338], [-16.888, -8.793, 20.301], [-23.777, -16.605, 20.487], [-22.531, -11.027, 20.351], [-20.19, -8.413, 20.281], [-17.773, -5.754, 20.337], [-24.797, -13.686, 20.245], [-23.405, -14.65, 23.009], [-21.061, -11.992, 23.009], [-18.717, -9.335, 23.009], [-16.373, -6.678, 23.009], [-24.311, -11.55, 23.009], [-21.967, -8.892, 23.009], [-19.623, -6.235, 23.009], [-26.655, -14.207, 23.009], [-21.839, -15.759, 25.708], [-19.495, -13.102, 25.708], [-17.15, -10.444, 25.708], [-14.806, -7.787, 25.708], [-22.744, -12.659, 25.708], [-20.4, -10.002, 25.708], [-18.056, -7.344, 25.708], [-25.089, -15.316, 25.708]]}, "structure_relaxed_by_DFT": {"cell_angstrom": [[-4.156, 3.543, 0.0], [-9.377, -10.629, 0.0], [0.0, 0.0, 31.208]], "elements": ["O", "O", "O", "O", "Ti", "Ti", "Ti", "Ti", "O", "O", "O", "O", "O", "O", "O", "O", "Ti", "Ti", "Ti", "Ti", "O", "O", "O", "O", "O", "O", "O", "O", "Ti", "Ti", "Ti", "Ti", "O", "O", "O", "O", "O", "O", "O", "O", "Ti", "Ti", "Ti", "Ti", "O", "O", "O", "O", "O", "O", "O", "O", "Ti", "Ti", "Ti", "Ti", "O", "O", "O", "O", "O", "O", "O", "O", "Ti", "Ti", "Ti", "Ti", "O", "O", "O", "O", "In", "In", "In", "In", "In", "In", "In", "In", "In", "In", "In", "In", "In", "In", "In", "In", "In", "In", "In", "In", "In", "In", "In", "In", "In", "In", "In", "In", "In", "In", "In", "In"], "positions_angstrom": [[-8.068, -5.076, 5.5], [-6.762, -1.533, 5.5], [-9.373, -8.618, 5.5], [-5.457, 2.01, 5.5], [-9.578, -4.518, 6.312], [-4.117, -4.518, 6.312], [-10.883, -8.061, 6.312], [-2.812, -0.976, 6.312], [-10.72, -6.11, 6.119], [-9.415, -2.567, 6.119], [-2.648, 0.976, 6.119], [-3.954, -2.567, 6.119], [-7.262, -7.383, 6.902], [-5.957, -3.84, 6.902], [-12.723, -7.383, 6.902], [-4.652, -0.298, 6.902], [-8.262, -9.027, 6.95], [-6.956, -5.484, 6.95], [-4.346, 1.602, 6.95], [-5.651, -1.941, 6.95], [-8.734, -4.829, 7.853], [-7.429, -1.286, 7.853], [-10.04, -8.372, 7.853], [-1.968, -1.286, 7.853], [-12.087, -5.606, 8.957], [-6.627, -5.606, 8.957], [-4.016, 1.48, 8.957], [-5.321, -2.063, 8.957], [-8.311, -4.986, 9.723], [-7.006, -1.443, 9.723], [-9.616, -8.528, 9.723], [-1.545, -1.443, 9.723], [-9.312, -6.629, 9.87], [-8.007, -3.086, 9.87], [-1.241, 0.457, 9.87], [-6.702, 0.457, 9.87], [-10.064, -4.34, 10.42], [-4.604, -4.339, 10.416], [-11.37, -7.883, 10.422], [-3.298, -0.796, 10.416], [-11.08, -5.976, 10.497], [-5.623, -5.975, 10.496], [-3.009, 1.108, 10.49], [-4.316, -2.435, 10.492], [-8.594, -8.904, 11.351], [-7.284, -5.365, 11.359], [-4.676, 1.728, 11.353], [-5.979, -1.82, 11.357], [-10.647, -6.132, 12.447], [-9.331, -2.591, 12.44], [-2.58, 0.945, 12.443], [-3.871, -2.595, 12.437], [-8.256, -9.021, 13.272], [-6.937, -5.497, 13.288], [-4.341, 1.612, 13.268], [-5.632, -1.946, 13.277], [-7.94, -7.135, 13.421], [-6.607, -3.603, 13.432], [-13.408, -7.124, 13.419], [-5.31, -0.047, 13.424], [-8.632, -4.867, 14.137], [-7.324, -1.323, 14.128], [-9.95, -8.402, 14.147], [-1.876, -1.313, 14.136], [-9.765, -6.456, 13.964], [-8.435, -2.923, 13.94], [-1.697, 0.631, 13.95], [-2.979, -2.924, 13.94], [-11.309, -5.89, 14.818], [-5.816, -5.942, 14.828], [-3.216, 1.237, 14.829], [-4.507, -2.355, 14.819], [-21.211, -16.441, 17.037], [-19.498, -13.574, 17.043], [-18.278, -9.47, 17.042], [-15.422, -7.327, 17.877], [-22.522, -13.752, 17.535], [-20.85, -10.886, 17.528], [-19.676, -6.888, 17.577], [-26.395, -15.731, 16.942], [-21.369, -14.036, 20.246], [-19.125, -11.342, 20.086], [-16.958, -8.687, 20.211], [-23.688, -16.528, 20.219], [-22.424, -10.887, 20.197], [-20.129, -8.249, 20.209], [-17.735, -5.58, 20.155], [-24.76, -13.646, 20.12], [-23.367, -14.717, 22.794], [-21.023, -12.06, 22.794], [-18.679, -9.403, 22.794], [-16.335, -6.746, 22.794], [-24.273, -11.617, 22.794], [-21.929, -8.96, 22.794], [-19.585, -6.303, 22.794], [-26.617, -14.274, 22.794], [-21.801, -15.826, 25.493], [-19.457, -13.169, 25.493], [-17.112, -10.512, 25.493], [-14.768, -7.855, 25.493], [-22.706, -12.726, 25.493], [-20.362, -10.069, 25.493], [-18.018, -7.412, 25.493], [-25.051, -15.384, 25.493]]}, "notes_on_the_results": {"warnings": ["The first layer's atoms have moved sideways against one another by 1.0 Å in rms, so that layer has turned or rearranged under the rest of the film, and the results are for that structure. In PET-MAD this placing takes 0.32 J/m² to part, against a median of 0.32 for all 16.", "Relaxed from where they part, the two sides would give 0.63 J/m². The work to part is less, since a side lies lower when it's relaxed as it was first made."]}, "run_times": ["search of a film's placings with PET-MAD (104 atoms): 76 s on 16 vCPUs (Intel Xeon).", "r²SCAN+rVV10 relaxation of a slab, 5 runs (32 to 104 atoms): 32 to 332 s each on 16 vCPUs (AMD EPYC, Intel Xeon).", "r²SCAN+rVV10 levels of a slab (104 atoms): 51 s on 16 vCPUs (AMD EPYC)."]}